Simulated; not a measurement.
{"formula": "Ba3Bi2RuO9", "space_group": "P-1", "property": "lattice thermal conductivity", "of": {"temperature_K": 300}, "method": {"name": "the phonons' Boltzmann equation with three-phonon, four-phonon and isotope scattering but none by spins, and wave-like tunnelling between branches, on forces from r²SCAN", "program": "The DFT code, phono3py 4.13 and FourPhonon 1.3, with our own scripts for the force constants", "known_error": "In our tests near 300 K, some in PBEsol, crystals that were too anharmonic for this method or had imaginary modes came out at 0.3 to 4 times the measured value."}, "notes": ["The crystal is taken as perfectly ordered, and any mixing of its elements on one kind of site, as in a solid solution, would usually lower the conductivity, and greatly if their masses differ widely.", "The forces are those of the antiferromagnetic state that was calculated, at 0 K. Heat that the spins carry is left out, and so is their scattering of phonons. That scattering would lower the lattice's part, above all where the spins are disordered. In our test at 300 K, MnF₂, MnO and MnTe, and NiO and Fe₂O₃ with a U, came out at 0.7 to 1.4 times their measured conductivities, but Cr₂O₃ at 3.4 times.", "An element's sites are numbered in the order in which the structure lists them.", "Wavevectors q are in the reciprocal axes of the conventional cell.", "The vibrations are calculated without spin–orbit coupling, which can shift them with such heavy atoms.", "The remaining notes are on the crystal's structure and ground state.", "With spin–orbit coupling a gap in r²SCAN is usually too narrow, so it needn't be nearer the real one than the gap without.", "The magnetic orders were compared without spin–orbit coupling, which is strong on Ru, and can change which is lowest.", "r²SCAN can choose the wrong magnetic order, or give one to a crystal that really has none."], "caution": "Some of these results are doubtful; see the notes after them.", "structure": {"cell": {"a": 6.026, "b": 8.602, "c": 10.51, "alpha": 65.68, "beta": 72.88, "gamma": 89.48}, "sites": [["Ba", "2i", 0.1787, 0.4173, 0.6565], ["Ba", "2i", 0.1741, 0.9297, 0.6578], ["Ba", "2i", 0.5003, 0.7616, 0.0049], ["Bi", "1a", 0, 0, 0], ["Bi", "1c", 0, 0.5, 0], ["Bi", "2i", 0.3282, 0.3303, 0.33], ["Ru", "2i", 0.3315, 0.8344, 0.3331], ["O", "2i", 0.0079, 0.7533, 0.4647], ["O", "2i", -0.0298, 0.7296, 0.0241], ["O", "2i", 0.088, 0.3913, 0.1974], ["O", "2i", 0.212, 0.9284, 0.1623], ["O", "2i", 0.3534, 0.6139, 0.3196], ["O", "2i", 0.3469, 0.0761, 0.8065], ["O", "2i", 0.3076, 0.0579, 0.3511], ["O", "2i", 0.3571, 0.5844, 0.8732], ["O", "2i", 0.4543, 0.7465, 0.4989]], "relaxed_in": "r²SCAN", "starting_structure": "a calculated one from the Materials Project"}, "values": {"conductivity_W_per_m_K": null}, "ground_state": {"method": "r²SCAN", "program": "dft", "energy_above_hull_meV_per_atom": 2, "magnetic_order": "antiferromagnetic"}, "notes_on_the_results": {"notes": ["The conductivity isn't settled, since at 300 K the calculated widths of its phonons are on average 8.8% of their frequencies, and we trust this perturbation theory only up to 8%. The fitted force constants give no imaginary phonon.", "The solution itself came to 0.99 W/(m K), as a mean over directions. That and the figures below may be far off, and count as no values. In our tests, crystals that were too anharmonic mostly came out at 0.4 to 0.9 times their measured conductivities, but CuI at 4 times. The force constants were fitted to the forces in 142 randomly displaced supercells, with Born charges found by perturbation theory with PBEsol+U, on the crystal as relaxed in that, with a U of 3.5 eV on Ru.", "By direction, the solution came to 0.93 W/(m K) along a, 1.14 along b and 0.92 along c, and its principal values are 0.88, 0.95 and 1.15. The lowest lies 31° from c.", "The heat capacity is 2.30 MJ/(m³ K). In displacements as large as classical thermal motion's, the cubic forces are 18% of the harmonic ones. The strongest bonds set that figure, which says little of a loosely held atom. Over all the modes, most of which carry little heat, the phonons' widths are on average 8.8% of their frequencies. Four-phonon collisions make 21% of the scattering of those that carry the heat.", "Half of the heat is carried by phonons below 68 cm⁻¹, and nine tenths below 390, in a spectrum that reaches 651. Half is carried by free paths of over 0.88 nm, in modes that hold 4.7% of the heat capacity. Half is carried by phonons that are faster than 1.6 km/s, and half by those that live longer than 0.90 ps. These medians follow whichever modes still carry the heat, so more scattering can raise them.", "By frequency, in steps of 50 cm⁻¹ from zero, the shares of the heat are 42, 19, 14, 3, 1, 2, 3, 6, 4 and 3%, with 3% above 500. By branch, counted from the lowest at each wavevector, the first 6 carry 11, 24, 5, 4, 2 and 1%, and the other 84 together 53%.", "These are the 8 modes with the largest shares of the heat on this mesh of 175 wavevectors, each with its number of equivalent wavevectors, its frequency, speed and lifetime, and their joint share: branch 2 at q = (1/7, 0, 1/7), ×2, 21 cm⁻¹, 2.9 km/s, 7.6 ps, 3.5%; branch 2 at q = (0, 1/5, 0), ×2, 22 cm⁻¹, 2.5 km/s, 9.3 ps, 3.2%; branch 2 at q = (0, 1/5, 1/5), ×2, 23 cm⁻¹, 2.6 km/s, 7.3 ps, 2.7%; branch 2 at q = (1/7, 0, −2/35), ×2, 22 cm⁻¹, 2.4 km/s, 7.2 ps, 2.3%; branch 3 at q = (0, 1/5, 1/5), ×2, 42 cm⁻¹, 4.2 km/s, 1.4 ps, 1.3%; branch 2 at q = (−1/7, 1/5, 2/35), ×2, 31 cm⁻¹, 2.5 km/s, 4.0 ps, 1.2%; branch 2 at q = (0, 0, 1/5), ×2, 20 cm⁻¹, 2.7 km/s, 3.6 ps, 1.2%; branch 1 at q = (0, 1/5, 0), ×2, 20 cm⁻¹, 2.4 km/s, 3.6 ps, 1.2%. The modes nearest Γ also stand for the longer waves that the mesh misses, so their shares, and those of the lowest frequencies, depend on the mesh. The four-phonon rates are sampled at random, so the lifetime and share of a mode that is scattered mostly that way can be far off.", "It would be 10% higher without four-phonon scattering, the same with one isotope of each element, and the same by relaxation times, which treat every collision as resisting the flow. Tunnelling between modes gives 65% of it, or 0.65 W/(m K), which is left out of the shares of the heat above. Our own correction for the longest sound waves, which phono3py's mesh samples poorly, gives 4% of the conductivity. In grains of 100 nm, whose walls scatter every phonon, it is 0.98 W/(m K), or 99% as much. That includes 0.65 W/(m K) of tunnelling, which was calculated again with the walls' scattering added to the modes' widths. Of the heat in those grains, tunnelling aside, half is carried below 73 cm⁻¹ and nine tenths below 399, and the lowest three branches carry 38%. With tunnelling, the conductivity within such a grain is 0.92 W/(m K) along a, 1.12 along b and 0.92 along c. Tunnelling isn't calculated again for the mean values without four-phonon scattering and with one isotope of each element, but is held at 0.65 W/(m K).", "By the fitted force constants, the lowest optical mode at Γ is 43 cm⁻¹, with 55% of its kinetic energy on O (11% on O6 and 11% on O8), 27% on Ba (13% on Ba1) and 18% on Bi (18% on Bi3); and the lowest mode of the waves that double the cell, at q = (1/2, 0, 1/2), is 35 cm⁻¹, with 49% of its kinetic energy on O and 49% on Ba (26% on Ba1 and 13% on Ba2). Under 40 cm⁻¹ the fit can be off by tens of cm⁻¹, and can hide a weak instability. A mode can be low because its atoms are heavy, so these shares needn't show which atom is held most loosely.", "At 300 K its phonons are strongly damped. Heat then also shifts their frequencies, which is left out, and can change the value by a third or more.", "A separate calculation of its harmonic spectrum, by frozen waves, found no imaginary mode at its own wavevectors.", "The remaining notes are on the crystal's structure and ground state.", "Without a U, the gap in r²SCAN of a compound with moments on an open d shell can be several times too narrow."]}, "run_times": {"this_property": ["Drawing of randomly displaced supercells: 7 s on 4 vCPUs (AMD EPYC).", "r²SCAN single point, 146 runs (spin-polarised): from 14 s (90 atoms, 4 k-points) to 5.2 min (150 atoms, 9 k-points) on 16 vCPUs, summing to 3.4 h.", "PBEsol+U single point, 3 runs (30 atoms, spin-polarised): from 37 s to 97 s (both of those: 96 k-points) on 16 vCPUs, summing to 3.2 min.", "PBEsol+U relaxation (30 atoms, 45 k-points, spin-polarised, 7 steps): 41 s on 16 vCPUs (AMD EPYC).", "PBEsol+U single point with band energies, 3 runs (30 atoms, 96 k-points, spin-polarised): from 46 s (bands at 30 k-points) to 5.0 min (bands at 185 k-points) on 16 vCPUs, summing to 6.8 min.", "PBEsol+U DFPT permittivity and Born charges with their ground state (30 atoms, 96 k-points, further k-points of its own for the field's response, spin-polarised): 26 min on 16 vCPUs (Intel Xeon).", "phono3py and FourPhonon, phonon Boltzmann transport with three-phonon scattering and randomly sampled four-phonon processes, after a fit of force constants to given forces (30 atoms, 175 three-phonon q-points): 25 min on 32 vCPUs (AMD EPYC).", "Together these used 78 vCPU-hours."]}}